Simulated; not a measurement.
{"formula": "SrClF", "space_group": "P4/nmm", "property": "point defect", "of": {"defect": "S on F's site"}, "method": {"name": "r²SCAN supercell at one k-point, searched from several starting structures in PBEsol, relaxed in VASP, given its energies by single points in our DFT code, corrected for its size, and set against HSE06's band edges", "program": "VASP 6.6.1 for the supercells' structures, with our DFT code for their energies, our DFT code for the band edges and the permittivity, and pydefect 0.10.1 for the correction", "known_error": "Twenty-four acceptors' levels were 0.26 eV from measured ones on average, and mostly too deep; formation energies were 0.5 eV off for Schottky and Frenkel pairs, nearly all in halides, and a like calculation of neutral oxygen vacancies was 0.8 eV off. All those tests but the oxygen vacancies' had VASP's energies for the supercells, and not our DFT code's. The cells weren't relaxed again in our DFT code, which would usually change the energies only slightly. A capture's relaxation and emission peak are more sensitive to that."}, "notes": ["The remaining notes are on the crystal's structure and ground state.", "The gap of a halide in r²SCAN is typically 25 to 35% too narrow, by our tests."], "values": {"host_band_gap_eV": 7.37, "stable_charges": [3, 2, 1, 0, -1], "transition_levels": [{"charges": "+3/+2", "above_valence_band_eV": 0.59, "below_conduction_band_eV": 6.78}, {"charges": "+2/+1", "above_valence_band_eV": 1.26, "below_conduction_band_eV": 6.11}, {"charges": "+1/0", "above_valence_band_eV": 2.49, "below_conduction_band_eV": 4.88}, {"charges": "0/-1", "above_valence_band_eV": 3.23, "below_conduction_band_eV": 4.13}], "formation_energy_with_fermi_level_at_valence_band_top_eV": {"+3": null, "+2": -0.82, "+1": null, "0": 2.93, "-1": 6.16}, "formation_energy_with_fermi_level_in_mid_gap_eV": 2.48, "growth_for_these_energies": {"favours_the_defect": "most", "chemical_potentials_from_elements_at_0_K_eV": {"S": 0.0, "F": -4.08}, "in_equilibrium_with": ["elemental S", "solid SrCl₂ from the Materials Project", "solid SrS from the Materials Project"]}, "unpaired_electrons": {"+3": null, "+2": 1, "+1": null, "0": 1, "-1": 0}, "capture_of_a_carrier": {"charge_before": 0, "captures": "electron", "zero_phonon_line_eV": 4.13, "relaxation_energy_eV": 1.1, "mean_phonon_energy_meV": 29, "huang_rhys_factor": 37.4, "classical_barrier_to_nonradiative_capture_eV": 2.09, "emission_peak_if_radiative_eV": 3.03, "emission_width_at_300_K_eV": 0.59}}, "structure": {"origin_choice": 2, "cell": {"a": 4.124, "c": 6.98}, "sites": [["Sr", "2c", 0.25, 0.25, 0.2002], ["Cl", "2c", 0.25, 0.25, 0.6453], ["F", "2a", 0.75, 0.25, 0]], "relaxed_in": "r²SCAN", "starting_structure": "a measured one from the Crystallography Open Database"}, "ground_state": {"method": "r²SCAN", "program": "our DFT code", "energy_above_hull_meV_per_atom": 0, "magnetic_order": "none"}, "notes_on_the_results": {"notes": ["Charges from +3 to −1 were calculated, in a supercell of 48 atoms whose images lie 10.8 Å apart. There, at one mean-value k-point, away from Γ, VASP relaxed 15 defect structures with PBEsol, and then, with r²SCAN, the best at each charge that the defect held. A relaxation stops, often at its first step in the second functional, once it is predicted to gain under 4 meV more in the first or 8 meV in the second, and that gain is counted. One that runs out of steps may have up to 50 meV left. The size correction (after Kumagai and Oba) uses a static permittivity of 8.1.", "Aligned by the mean electrostatic potential, HSE06's valence-band top lies 0.60 eV below r²SCAN's, and its conduction-band bottom 0.26 eV above r²SCAN's, whose gap is 6.51 eV with the supercell's settings. Unless it is said below, a deep level stays put while those edges move, so its depth changes by that edge's shift.", "The formation energies and levels are from single points in our DFT code with r²SCAN, at the same k-point, on the structures that VASP relaxed: the perfect cell's and the defect's at charges of +3, +2, +1, 0 and −1. The elements' energies are our DFT code's too, as the chemical potentials are. The structures, the spins, the orbitals that decide which states count and the relaxation that follows a capture are VASP's. So are r²SCAN's own gap and band edges above, and the energy by which the perfect crystal traps a carrier, which therefore compares only roughly with the energies here.", "At a charge of −1, it has 4 Sr at 2.67 Å and 4 F at 3.06 Å, where F had 4 Sr at 2.49 Å and 4 F at 2.92 Å. At a charge of 0, with one unpaired electron and 72% of the atoms' spin on one S, it has 4 Sr at 2.72 to 2.84 Å, 4 F at 2.95 to 3.07 Å and 1 Cl at 2.96 Å, where F had 4 Sr at 2.49 Å and 4 F at 2.92 Å. At a charge of +1, it has 1 Cl at 2.07 Å and 2 F at 2.83 Å, where F had 4 Sr at 2.49 Å and 4 F at 2.92 Å (of which 4 Sr are now 2.74 to 3.33 Å away and 2 F are now 3.29 Å away), and lies 0.7 Å off the site. At a charge of +2, with one unpaired electron and 61% of the atoms' spin on one S, it has 2 Cl at 2.23 Å, where F had 4 Sr at 2.49 Å and 4 F at 2.92 Å (of which 4 Sr are now 2.74 to 4.15 Å away and 4 F are now 3.48 Å away), and lies 2.1 Å off the site. At a charge of +3, it has 2 Cl at 2.03 Å and 2 F at 2.89 Å, where F had 4 Sr at 2.49 Å and 4 F at 2.92 Å (of which 4 Sr are now 2.74 to 3.59 Å away and 2 F are now 3.21 Å away), and lies 1.3 Å off the site, and 2 Sr atoms have moved 0.6 to 0.8 Å away from the defect's site.", "At a charge of 0 the defect can capture an electron from the conduction-band bottom, which frees 4.13 eV. The atoms then move, by 3.6 amu^½ Å in mass-weighted distance, and give 1.10 eV to phonons, so the emission peaks at 3.03 eV. Of that relaxation, 0.46 eV is the correction for the cell's size, mostly for the ions' polarisation beyond it. The motion and its forces are only those within the cell. By the forces that set off that motion, the phonons' mean energy is 29 meV, and so the Huang–Rhys factor is 37. That makes the band 0.42 eV wide at half its height in the cold, and 0.59 eV at 300 K. The two states' parabolas cross 2.1 eV up, which is the classical barrier to capture without light. Any error in HSE06's gap passes into these energies. Stiff modes rule the phonons' mean energy, so the Huang–Rhys factor is a lower bound. In our tests in GaN, this method's emission peaks were 0.15 to 0.9 eV too low.", "Cl₂ and F₂ are taken as no richer than at 1000 K and 1 bar, and all else is at 0 K. With the Fermi level near enough to the valence-band top, or less than 1.21 eV below the conduction-band bottom, its energy is below zero, so it would form until it had pushed the Fermi level back.", "The size correction reaches 2.5 eV, so the energy at a charge of +3 is less sure. The level (+3/+2) lies inside r²SCAN's own valence band, and would leave the gap if it moved with that edge to HSE06's. By this method, the last hole at a charge of +3 and +2 is bound hardly more deeply, if at all, than one that traps itself in the perfect crystal, which gains 1.19 eV with its self-interaction avoided. So it may belong or pass to the host, and those charges may not be stable. At a charge of +2 it has moved so far that it is really an interstitial beside a vacancy. Only the nearest neighbours are listed, so longer bonds may be left out. HSE06 often makes so wide a gap too narrow, by a few tenths of an eV or, in the widest, by over 2 eV, so levels may lie further from one edge or both than is given, and one just inside the true gap may be missed. The edges' error also passes into the formation energies of charged states, and of those with a shallow or localised carrier.", "With two or more holes, this defect may have a lower structure than the search found, since the atoms around it can then bond or move in more ways than were tried. So the values that this is likeliest to change aren't given, and the others are for the structures that were found."]}, "run_times": {"this_property": ["Our DFT code, r²SCAN single point (6 atoms, 72 k-points): 8 s on 4 vCPUs (Intel Xeon).", "Our DFT code, HSE06 single point (6 atoms, 75 k-points): 8 s on 16 vCPUs (Intel Xeon).", "Our DFT code, r²SCAN single point with band energies (6 atoms, 245 k-points, bands at 4 k-points): 9 s on 4 vCPUs (Intel Xeon).", "Our DFT code, r²SCAN DFPT Γ-point phonons, permittivity and Born charges with their ground state (6 atoms, 72 k-points, further k-points of its own for the field's response): 15 s on 4 vCPUs (AMD EPYC).", "pydefect, finite-size charge corrections, 18 runs: 1 to 3 s each on 4 vCPUs (AMD EPYC), summing to 42 s.", "Our DFT code, r²SCAN single point, 6 runs (48 atoms, 1 k-point): from 18 s to 61 s (spin-polarised) on 4 vCPUs (Intel Xeon), summing to 3.5 min.", "Its runs, timed or not, include those on the perfect crystal, and any on an element, but not those behind its hull of competing phases."]}}